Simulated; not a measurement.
{"fragment": "Ni(CH2CHCH2)Cp", "formula": "NiC8H10", "covered_by": "Ni*, 21 in the cell, or 22.4 a nm²", "abbreviations": {"Cp": "cyclopentadienyl, C5H5"}, "face": "NiAl(110)", "about": "Part of a network of reactions for the thermal atomic layer deposition of NiAl on itself. The slab was cut from the crystal at rev-vdW-DF2's lattice (a = 2.881 Å), and is 6.2 Å thick, with its lowest 50% of atoms held and Al and Ni outermost. In rev-vdW-DF2 it had the lowest surface energy of 8 endings of 5 low-index faces that aren't polar, each in its smallest cell, at chemical potentials midway between those of the film's equilibria with its two neighbouring solids. In rev-vdW-DF2's tests of this slab with Cl, CO and an adatom, a finer k-mesh than the energies' moved an energy of adsorption by up to 0.02 eV (1.2%), a wider cell (where the site was the same) by 0.01 eV (1.1%), and more held layers by 0.04 eV (2.9%), where the percentages are of those energies' mean size.", "method": "Plane-wave PAW DFT in our DFT code. rev-vdW-DF2 made the structures and vibrations, from starts that learned potentials proposed, and r²SCAN+rVV10, optB88-vdW and RPBE are single points on those structures. optB88-vdW is close kin to rev-vdW-DF2, so their agreement shows little. RPBE has no dispersion, so it binds large fragments too weakly, to the slab and to each other. A star marks what is adsorbed. Energies are electronic, with no zero-point energy unless they say so. PET-MAD ran with D3 dispersion. The slab is Al32Ni32, with its lowest 32 atoms held, in a cell of 0.94 nm² by 25 Å, with a dipole correction. Its k-mesh is 2×2 shifted for structures and 3×3 for energies, which are extrapolated from a Gaussian smearing of 0.2 eV. Each energy had a search for lower electronic states. rev-vdW-DF2's also tested for a magnet, and the other methods have spin only where it found one. In a bond or a structure the slab's atoms are marked (s) and the layer's (l), and z is from the slab's highest atom under the layer alone. Atoms count as bonded within 1.22 times the sum of their covalent radii plus 0.1 Å, and hollows of different stacking aren't told apart. Wavenumbers are with the slab held still, so by the reduced mass the stretch of a bond to one of its atoms is too low, by up to about half where that atom is much the lighter. The layer is held still too, so the stretch of a heavy atom's bond to one of its light atoms can be several times too low. The layer serves as the surface. Its atoms stay near their places in the lowest arrangement found in which all touch the slab, and none of the slab's moves by over about 1.8 Å. Each energy is taken against that layer alone. Whatever the equation names is added to the whole layer. Whether such a layer would form, or last at a process's temperature, isn't tested here.", "the_layer_alone_in_rev-vdW-DF2": {"copies_by_their_bonds": {"Ni to 1 Al and 1 Ni": 8, "Ni to 2 Al and 1 Ni": 6, "Ni to 1 Al": 4, "Ni to 2 Al and 2 Ni": 2, "Ni to 1 Ni": 1}, "contacts_of_bonding_length_between_copies": {"Ni–Ni": 63}}, "known_errors": ["Against 9 binding energies of H, O and small molecules on Ru, Rh and Ir, derived from measurements, the mean absolute error was 0.33 eV (29% of the mean size) in rev-vdW-DF2, 0.49 (43%) in r²SCAN+rVV10, 0.33 (29%) in optB88-vdW and 0.29 (25%) in RPBE. In rev-vdW-DF2, all of them were too strong. RPBE's error is mostly that of NH₃ and two alkanes, which it binds too weakly or not at all. In rev-vdW-DF2, 7 differences between them of over 0.2 eV (0.61 on average) were 25% off, and 100% had the right sign. So rev-vdW-DF2 missed our pass mark (0.2 eV and 25%, with differences under 50% off and 85% right in sign). Trends between faces are barely tested. No measured case had a halogen, a precursor or a large ligand, or was on Mo or a compound.", "In all 26 whole reactions that were checked against tabulated enthalpies (of metal halides, carbonyls and RuO₄), all four methods put the way from the gaseous precursor to the film too far uphill, by a mean 1.6 to 1.9 eV a molecule (47% to 57% of the mean size). Their spread doesn't show this error, and how it's shared among the steps is unknown.", "That check is of clean faces. Among spectators only two values were checked, water's binding among O on Ru and CO's barrier to burning among O on Rh (with 0.44 of a layer, against the measured 0.5), and the mean absolute error was 0.18 eV (20% of the mean size) in rev-vdW-DF2, 0.33 (37%) in r²SCAN+rVV10, 0.18 (21%) in optB88-vdW and 0.27 (30%) in RPBE. These are too few for a pass.", "A lower arrangement may exist. A fragment that is no step's reactant has seldom had such a start.", "Of 161 random states and tops on covered faces, a search twice as long from another seed found one lower by over 0.1 eV for 29 (18%), by 1.12 eV at most, and only a higher one for 25. It found one for 1 of the 2 that had none.", "In 14 random cases with no spin in the narrower cells, VASP's r²SCAN+rVV10 gave the saddles' heights over their two ends within 0.008 eV of this program's on average (1.0% of their mean size), and 0.04 eV at worst."], "search": "The learned potential PET-MAD relaxed 112 starts, and then 96 changes to the lowest. The starts brought the free molecule down onto the layer, so a lower form may lie behind a barrier. Another learned potential relaxed the lowest again, with more starts. DFT relaxed 6 of the proposed structures. The given state is from one that was taken from the path of a step.", "reaction": "Ni(CH2CHCH2)Cp(g) → Ni(CH2CHCH2)(Cp)*", "its_energy_eV": {"covered": {"rev-vdW-DF2": -3.25, "r²SCAN+rVV10": -3.33, "optB88-vdW": -3.49, "RPBE": -2.01, "range": "1.48 eV, 49% of their mean size (0.24 eV without RPBE)", "signs": "agree"}, "clean": {"rev-vdW-DF2": -0.6, "r²SCAN+rVV10": -0.67, "optB88-vdW": -0.69, "RPBE": 0.18}}, "rise_from_the_clean_face_eV": {"rev-vdW-DF2": -2.65, "r²SCAN+rVV10": -2.66, "optB88-vdW": -2.8, "RPBE": -2.19, "range": "0.61 eV, 24% of their mean size (0.15 eV without RPBE)", "signs": "agree"}, "in_rev-vdW-DF2": {"bonded": "Ni to 7 Ni; C to 1 Ni (×7)", "bonded_on_the_clean_face": "no bond to the slab", "bonds_to_the_slab_Å": {"Ni1–Ni(l)": [2.42, 2.47, 2.49, 2.55, 2.57, 2.64, 2.67], "C2–Ni(l)": [2.24], "C5–Ni(l)": [2.15], "C7–Ni(l)": [2.0], "C10–Ni(l)": [2.06], "C12–Ni(l)": [2.06], "C14–Ni(l)": [2.06], "C16–Ni(l)": [2.05]}, "own_bonds_Å": {"Ni1–C2": 2.05, "C2–C5": 1.49, "C5–C7": 1.41, "C10–C12": 1.43, "C12–C14": 1.46, "C14–C16": 1.43, "Ni1–C18": 2.06, "C10–C18": 1.46, "C16–C18": 1.46}, "bader_charge_e": -0.41, "bader_charges_e": {"Ni1": 0.25, "C2": -0.24, "C5": -0.09, "C7": -0.14, "C10": -0.11, "C12": -0.11, "C14": -0.11, "C16": -0.12, "C18": -0.12}, "work_function_eV": {"the_layer_alone": 5.3, "with_it": 4.09}, "moment_of_the_cell_μB": {"the_layer_alone": 1.29, "with_it": 4.25}, "wavenumbers_cm-1": "81 88 94 99 126 143 153 169 207 276 289 312 327 357 394 456 569 585 610 677 720 733 752 767 777 831 841 853 860 886 933 948 967 1001 1008 1022 1039 1162 1209 1223 1268 1294 1331 1349 1365 1371 1433 2660 2945 2993 3025 3058 3076 3090 3099 3108 3113", "structure_Å": "Ni1 0.00 0.00 3.49; C2 1.86 0.23 4.31; H3 2.88 -0.12 3.97; H4 1.67 -0.22 5.30; C5 1.85 1.72 4.34; H6 1.02 2.17 4.90; C7 2.97 2.55 4.09; H8 3.95 2.08 3.92; H9 3.01 3.55 4.53; C10 -1.80 1.56 4.89; H11 -1.46 2.59 5.01; C12 -3.16 1.16 4.70; H13 -4.02 1.83 4.67; C14 -3.25 -0.28 4.97; H15 -4.18 -0.80 5.17; C16 -1.94 -0.74 5.33; H17 -1.71 -1.68 5.84; C18 -1.01 0.39 5.25; H19 -0.16 0.47 5.94; Ni(l) -2.30 -1.13 3.36; Ni(l) -0.31 1.86 1.60; Ni(l) -0.26 -2.27 2.55; Ni(l) 1.49 0.39 1.53; Ni(l) 1.99 -1.45 2.84; Ni(l) -2.21 1.31 2.88; Ni(l) -1.12 -0.42 1.39; Ni(l) 1.83 2.77 2.47"}, "notes": ["Ni(CH2CHCH2)(Cp)* is bound differently on the clean face (no bond to the slab), so the two faces' values are of unlike states."], "doubts": ["Some of these results are doubtful; see the notes after them."], "notes_on_the_results": {"doubts": ["Ni(CH2CHCH2)(Cp)* moves an atom of the slab or the layer by 1.53 Å, so it doesn't simply lie on the face as that was cut.", "Ni(CH2CHCH2)(Cp)* has a moment in r²SCAN+rVV10 that differs from rev-vdW-DF2's by over 2 μB, so that energy may include the slab's own magnetism.", "Ni(CH2CHCH2)(Cp)* has a ring that lies on the surface, and holds its Ni by only one carbon, so it's well on the way to splitting.", "In rev-vdW-DF2 1 of 6 starts of Ni(CH2CHCH2)(Cp)* didn't stay as they were. The lowest of those became Ni(Cp)* + CH2CHCH2*, 0.32 eV below the given state, which may be short-lived.", "The layer alone has a moment in r²SCAN+rVV10 and RPBE that differs from rev-vdW-DF2's by over 2 μB, so that energy may include the slab's own magnetism.", "The layer alone had the program's warning on its electronic state: unconfirmed state."]}, "run_times": ["a search for a fragment's layers with the learned potential PET-MAD (86 atoms): 1,406 s on 16 vCPUs (AMD EPYC).", "anneals by molecular dynamics, and relaxations with a learned potential, and not DFT (85 atoms): 86 s on one shared H100.", "relaxations with a learned potential, and not DFT, 2 runs (85 to 104 atoms): 1 to 12 s each on one shared H100.", "rev-vdW-DF2 relaxation of a slab in our DFT code, 11 runs (85 to 104 atoms): 142 to 387 s each on 16 vCPUs (AMD EPYC, Intel Xeon).", "rev-vdW-DF2 single point on a slab in our DFT code, with a search for lower electronic states, 3 runs (85 atoms): 182 to 466 s each on 16 vCPUs (AMD EPYC, Intel Xeon).", "a search for a fragment's poses with the learned potential PET-MAD (104 atoms): 1,087 s on 16 vCPUs (AMD EPYC).", "r²SCAN+rVV10 single point on a slab in our DFT code, with a search for lower electronic states (85 atoms): 1,963 s on 16 vCPUs (Intel Xeon).", "optB88-vdW single point on a slab in our DFT code, with a search for lower electronic states (85 atoms): 643 s on 16 vCPUs (AMD EPYC).", "RPBE single point on a slab in our DFT code, with a search for lower electronic states (85 atoms): 316 s on 16 vCPUs (AMD EPYC).", "rev-vdW-DF2 single point on a slab in our DFT code, with a search for lower electronic states (104 atoms): 329 s on 32 vCPUs (AMD EPYC).", "rev-vdW-DF2 force constants of an adsorbate by finite differences in our DFT code, 4 runs (104 atoms): 573 to 1,189 s each on 16 vCPUs (AMD EPYC).", "r²SCAN+rVV10 single point on a slab in our DFT code, with a search for lower electronic states (104 atoms): 541 s on 32 vCPUs (Intel Xeon).", "optB88-vdW single point on a slab in our DFT code, with a search for lower electronic states (104 atoms): 208 s on 32 vCPUs (AMD EPYC).", "RPBE single point on a slab in our DFT code, with a search for lower electronic states (104 atoms): 99 s on 32 vCPUs (AMD EPYC)."]}